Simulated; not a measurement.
{"formula": "Cu3Sn", "space_group": "Cmcm", "property": "Bader charges", "method": {"name": "r²SCAN, with Bader's analysis of the density", "program": "our DFT code", "known_error": "In our tests on over 100 crystals, our DFT code's and VASP's mean charges of an element differed by 0.01 e in the median, and by about 0.3 e at most, in perchlorates, where our DFT code's match a calculation with all the electrons."}, "notes": ["A Bader charge is not an oxidation state: in a salt it's usually smaller, and in an alloy it also counts how the atoms share the space.", "Our own script averages the atoms' charges, and gives any maximum of the density on a bond between two like atoms of a non-metal or metalloid to those atoms.", "Electrons between the atoms, as in an electride, count as an atom's unless the density has a maximum there.", "The values leave out spin–orbit coupling.", "The remaining notes are on the crystal's structure and ground state.", "r²SCAN puts grey tin, the reference for Sn, about 0.1 eV per atom too far below white tin, the metal (against the real difference in Mehl et al., arXiv:2010.07168). So a metal's formation energy can be about 0.1 eV too high for each Sn atom, as our fit to measured intermetallics also finds, with a wide scatter. That changes its energy above the hull only where elemental Sn is a competing phase."], "structure": {"cell": {"a": 5.496, "b": 47.866, "c": 4.269}, "sites": [["Cu", "4c", 0, 0.0301, 0.25], ["Cu", "4c", 0, 0.1291, 0.25], ["Cu", "4c", 0, 0.2295, 0.25], ["Cu", "4c", 0, 0.3298, 0.25], ["Cu", "4c", 0, 0.4306, 0.25], ["Cu", "8g", 0.2366, 0.9843, 0.25], ["Cu", "8g", 0.2429, 0.5843, 0.25], ["Cu", "8g", 0.2451, 0.6845, 0.25], ["Cu", "8g", 0.2464, 0.7846, 0.25], ["Cu", "8g", 0.2486, 0.8845, 0.25], ["Sn", "4c", 0, 0.534, 0.25], ["Sn", "4c", 0, 0.6345, 0.25], ["Sn", "4c", 0, 0.7346, 0.25], ["Sn", "4c", 0, 0.8344, 0.25], ["Sn", "4c", 0, 0.9335, 0.25]], "relaxed_in": "r²SCAN", "starting_structure": "a measured one from the Crystallography Open Database"}, "values": {"mean_charges_e": {"Cu": -0.07, "Sn": 0.22}, "mean_basin_volumes_Å3": {"Cu": 12.6, "Sn": 18.2}}, "ground_state": {"method": "r²SCAN", "program": "our DFT code", "energy_above_hull_meV_per_atom": 31, "magnetic_order": "none"}, "run_times": {"this_property": ["Our DFT code, r²SCAN single point with Bader charges (40 atoms, 196 k-points): 91 s on 16 vCPUs (AMD EPYC)."]}}